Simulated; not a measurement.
{"formula": "Nb4VW5", "space_group": "P4/mmm", "property": "plasma frequency and Fermi velocity", "method": {"name": "r²SCAN", "program": "The DFT code and BoltzTraP2 26.3.1", "known_error": "In our tests on 28 metals, its plasma frequencies missed the measured ones by 13% in the median and were mostly too high, most of all in the magnets Fe and FeSn, at 1.7 and 2.6 times the measured."}, "notes": ["BoltzTraP2 interpolated the bands from 15015 irreducible k-points. The sums over the Fermi surface are at 300 K, without spin–orbit coupling. The plasma frequency is Drude's, unscreened. All electrons are taken to have one mean free path λ, which isn't calculated. Correlations that make electrons heavier are left out."], "structure": {"cell": {"a": 3.199, "c": 15.981}, "sites": [["Nb", "2g", 0, 0, 0.1953], ["Nb", "2g", 0, 0, 0.3983], ["V", "1a", 0, 0, 0], ["W", "1d", 0.5, 0.5, 0.5], ["W", "2h", 0.5, 0.5, 0.0932], ["W", "2h", 0.5, 0.5, 0.2964]], "relaxed_in": "r²SCAN", "starting_structure": "a calculated one from the Alexandria database"}, "values": {"plasma_frequency_eV": 7.53, "rms_fermi_velocity_1e5_m_per_s": 7.42, "resistivity_times_mean_free_path_1e-16_ohm_m2": 7.14, "lowest_plasma_frequency_eV": 6.76, "highest_plasma_frequency_eV": 7.88, "resistivity_times_mean_free_path_along_best_axis_1e-16_ohm_m2": 6.47, "resistivity_times_mean_free_path_along_worst_axis_1e-16_ohm_m2": 8.99}, "ground_state": {"method": "r²SCAN", "program": "dft", "energy_above_hull_meV_per_atom": 48, "magnetic_order": "none"}, "notes_on_the_results": {"notes": ["The plasma frequency is 7.88 eV in the ab plane and 6.76 along c, with a root mean square of 7.53. On their own k-mesh, these sums have 0.64 states per eV and atom at the Fermi level.", "The resistivity times λ is 6.47 × 10⁻¹⁶ Ω m² in the ab plane and 8.99 along c, with a harmonic mean of 7.14."]}, "run_times": {"this_property": ["r²SCAN single point with band energies (10 atoms, 288 k-points, bands at 57 k-points): 20 s on 4 vCPUs (AMD EPYC).", "r²SCAN single point with band energies, 28 runs (10 atoms, 288 k-points): from 8 s (bands at 144 k-points) to 35 s (bands at 1,251 k-points) on 16 vCPUs (AMD EPYC), summing to 11 min.", "BoltzTraP2, band interpolation and Boltzmann transport, 5 runs (10 atoms, 15 bands): from 11 s (144 irreducible k-points) to 82 s (1,995 irreducible k-points) on 4 vCPUs (AMD EPYC), summing to 2.5 min.", "BoltzTraP2, band interpolation and Boltzmann transport, 2 runs (10 atoms, 15 bands): 6.0 min (5,580 irreducible k-points) and 20 min (15,015 irreducible k-points) on 32 vCPUs (AMD EPYC).", "Together these used 17 vCPU-hours."]}}